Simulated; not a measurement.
{"material": "amorphous SiO₂/largely crystalline HfO₂ with an oxide layer of 75% Al and 25% Ac", "family": "dipole layers between amorphous silica and largely crystalline hafnia", "design": {"dopant": "Ac", "codopant": "Al", "share": 75}, "added_cations_1e14_per_cm2": {"Ac": 1.81, "Al": 5.44}, "method": "Learned potentials made this structure. NEP89 quenched the two films, and PET-MAD relaxed them, and then, with every mass set to 25 u, melted the middle of the stack at 5000 K, held it at 3200 K for 4.5 ps, cooled it to 1400 K in 9 ps and then to 100 K, and relaxed it. r²SCAN at 500 eV (PAW, Γ point, dipole correction) then relaxed it for up to 12 steps, towards 0.12 eV/Å. Atoms tagged 0 stayed where the potentials put them, and those tagged 2 moved as one body. The undoped stacks' and crystalline oxides' values were calculated beforehand in the DFT code, with the same PAW files. A threshold shift is the vacuum step of a blank, which is the same stack with a layer of HfO₂, less this stack's.", "check_against_measurements": "This method missed its check: for six elements, differences between mean shifts were 0.32 V off, where 0.25 was allowed and predicting no change gives 0.44. That supports a large change's direction, and not its size. The other quantities are unchecked. No measured shift was compared for Ac. Measured with Al alone, in other stacks: +40 mV for each 10¹⁴/cm² (Suarez-Segovia et al., IEEE Electron Device Letters), and +0.12 V for 0.56 nm of its oxide (Zheng et al., IEEE Transactions on Electron Devices, 2022).", "limits": "There is no silicon channel, gate metal or fixed charge, and the layer was put at the interface by hand. The potentials have no explicit long-range electrostatics. PET-MAD's energies favour large dipoles more than r²SCAN's do, so it probably exaggerates differences between layers. The slab's free faces can set its gap. The melt's height is fixed by an assumed volume for each oxide, which the added thickness mostly repeats.", "note": "This is one small glass. Its step scatters from glass to glass by 0.6 to 1.2 V, depending on the layer, so only the mean of many is a prediction. A state's shares are as the DFT code divides it among the atoms, and another division would give other shares.", "zero_of_the_shifts": "The blank only adds HfO₂ to HfO₂, which should shift nothing, yet its vacuum step lies 0.26 ± 0.05 V from that of the stack with no layer, for an unknown cause. So the zero of these shifts is unsure by about that much, and those from the blank were mostly more negative than the measured ones. This layer's mean shift is negative from the blank and positive from the stack with no layer, so the calculation doesn't show which way it moves a threshold.", "threshold_shift_of_all_cells_V": {"mean": -0.082, "standard_error": 0.082, "cells": 128, "mean_from_the_stack_with_no_layer": 0.183}, "r2SCAN": {"vacuum_step_hafnia_less_silica_eV": -1.083, "slab_gap_eV": 3.623, "highest_filled_state_shares": {"O": 0.95, "Si": 0.04, "Hf": 0.0, "Ac": 0.02, "Al": 0.0}, "lowest_empty_state_shares": {"O": 0.43, "Si": 0.0, "Hf": 0.55, "Ac": 0.0, "Al": 0.02}, "threshold_shift_V": -0.501, "largest_force_left_eV_per_angstrom": 0.058, "dopants": {"Ac": {"effective_coordination_number": 5.98, "oxygen_bond_angstrom": 2.54, "share_of_its_oxygens_on_Si": 0.79, "share_of_its_oxygens_on_Hf": 0.29}, "Al": {"effective_coordination_number": 4.07, "oxygen_bond_angstrom": 1.8, "share_of_its_oxygens_on_Si": 0.26, "share_of_its_oxygens_on_Hf": 0.68}}, "Si_O_Si_bridges": 42, "oxygens_on_one_Si": 12, "O_O_bonds": 0}, "structure_from_the_learned_potentials": {"cell_angstrom": [10.5, 10.5, 29.0], "elements": "O O Si O O O O Si O O O Si O O O Si O Si Si O O O O O O O Si O Si Si O O O Si O O Si O Si O Si O O O O Si O O Si O Si O O O O Si O O Si O O Si Si O O Si Si O Si Si O O O Hf O Hf O Hf Hf Hf Hf Hf O O O O O Hf O O O O O O O Hf O Hf O Hf O Hf O O Hf O Hf O Hf O O O Hf O O O O Hf O O O O O Hf O Hf Hf O O O Hf O Hf O O O O Hf O Hf O O O O Ac Al O O O Al Al O O Al Al Al O O O O O O O Ac", "tags": "01110110011110011111010011011001010100000110011000001100011110110000110111122212122222121112121122212221112212111122212212121121121111112222212111111111111111111111", "positions_angstrom": [[8.967, 6.445, 8.443], [8.452, 8.893, 12.608], [2.573, 3.08, 11.858], [5.07, 6.877, 9.932], [9.405, 0.626, 8.329], [8.924, 6.295, 12.653], [9.336, 4.783, 10.584], [9.169, 3.607, 6.574], [5.308, 5.463, 5.615], [5.525, 3.654, 13.486], [7.363, 0.784, 13.262], [7.928, 7.459, 12.077], [1.069, 7.955, 11.166], [7.286, 8.563, 8.206], [1.901, 3.538, 7.856], [2.249, 0.5, 13.67], [0.642, 0.102, 10.437], [2.016, 4.349, 9.261], [9.686, 10.433, 9.756], [2.902, 9.505, 10.017], [4.008, 9.13, 7.695], [3.559, 4.82, 9.442], [6.119, 5.39, 8.048], [0.86, 5.498, 9.116], [3.899, 6.83, 12.274], [2.083, 1.875, 12.821], [3.455, 10.267, 8.691], [7.766, 3.815, 12.458], [1.62, 9.43, 11.012], [6.698, 5.622, 6.496], [3.082, 10.198, 5.534], [8.666, 0.47, 10.898], [2.336, 0.606, 7.867], [7.706, 10.273, 11.995], [7.866, 4.524, 6.149], [3.757, 2.666, 10.87], [9.377, 0.523, 6.702], [7.292, 7.122, 6.14], [1.704, 3.716, 6.253], [3.676, 7.601, 5.4], [1.979, 0.696, 6.272], [2.073, 9.782, 12.588], [6.385, 7.026, 12.477], [3.804, 6.419, 7.58], [4.608, 0.813, 9.214], [6.217, 3.542, 11.999], [4.32, 0.508, 11.973], [8.884, 2.026, 6.25], [8.414, 7.812, 9.117], [9.402, 3.874, 8.159], [4.685, 5.792, 8.771], [0.396, 0.261, 6.124], [1.552, 3.686, 10.709], [2.933, 4.281, 12.885], [2.661, 4.949, 5.69], [9.754, 5.168, 9.064], [0.123, 4.007, 5.892], [10.269, 4.187, 13.102], [7.345, 0.877, 14.897], [5.665, 4.833, 11.217], [7.83, 7.282, 10.501], [7.172, 8.71, 6.572], [9.068, 4.718, 12.153], [6.18, 2.213, 11.082], [8.358, 9.813, 6.204], [4.127, 9.036, 6.079], [3.829, 6.07, 5.997], [2.122, 2.226, 5.696], [5.201, 6.363, 11.463], [4.764, 1.403, 10.751], [5.762, 9.239, 5.907], [9.58, 8.852, 9.434], [3.863, 1.211, 17.128], [10.338, 9.849, 15.992], [5.795, 9.231, 17.663], [3.836, 9.256, 22.065], [0.335, 5.375, 23.545], [2.084, 1.42, 23.169], [2.04, 7.236, 16.136], [7.332, 4.012, 22.075], [5.721, 4.844, 19.285], [2.085, 6.672, 23.173], [9.075, 5.423, 21.594], [7.337, 7.82, 23.6], [9.072, 0.172, 21.582], [0.334, 7.818, 23.596], [2.801, 5.863, 14.901], [0.334, 4.009, 22.071], [7.319, 9.467, 19.959], [0.144, 3.16, 16.033], [8.659, 9.65, 17.588], [5.587, 8.142, 21.785], [0.168, 7.811, 17.19], [2.083, 5.422, 21.59], [0.302, 9.428, 19.838], [1.862, 2.016, 16.476], [7.332, 2.567, 23.598], [7.334, 9.258, 22.066], [9.081, 2.896, 21.782], [9.033, 5.912, 19.672], [9.084, 8.142, 21.781], [0.333, 9.257, 22.067], [7.329, 0.125, 23.54], [5.419, 5.143, 15.417], [9.185, 6.733, 16.258], [7.297, 6.855, 19.549], [9.08, 1.422, 23.168], [5.583, 2.896, 21.784], [1.801, 8.217, 19.189], [5.586, 5.424, 21.592], [3.546, 3.147, 15.568], [3.773, 8.562, 19.869], [10.052, 3.236, 18.109], [6.501, 2.261, 15.487], [3.836, 0.122, 23.538], [2.086, 2.893, 21.779], [0.335, 2.566, 23.591], [9.053, 10.407, 19.385], [5.582, 0.173, 21.58], [3.835, 7.817, 23.596], [7.544, 4.301, 19.935], [2.085, 8.143, 21.781], [9.267, 5.168, 17.775], [5.586, 6.671, 23.178], [8.845, 8.524, 15.39], [4.174, 9.782, 16.527], [5.582, 1.418, 23.168], [5.591, 3.576, 17.817], [8.838, 0.746, 15.434], [0.326, 0.125, 23.538], [5.771, 8.212, 19.399], [0.086, 4.152, 19.885], [1.957, 4.992, 19.401], [0.527, 6.678, 19.765], [3.554, 0.054, 14.616], [9.024, 1.8, 18.877], [7.331, 5.376, 23.556], [9.083, 6.673, 23.177], [3.831, 2.565, 23.598], [3.834, 4.009, 22.072], [2.081, 0.17, 21.586], [2.561, 9.013, 17.392], [3.834, 5.375, 23.547], [3.816, 4.38, 19.922], [1.462, 6.423, 12.826], [6.706, 4.023, 14.844], [6.389, 10.107, 15.403], [5.176, 6.492, 18.202], [1.159, 0.741, 14.876], [4.905, 2.571, 16.605], [5.436, 6.617, 16.432], [0.648, 0.738, 17.368], [8.297, 4.668, 15.163], [7.37, 9.013, 16.521], [10.004, 4.276, 14.859], [3.876, 4.5, 14.441], [0.167, 5.912, 15.207], [1.217, 8.538, 14.926], [4.29, 7.843, 15.759], [7.107, 7.205, 16.463], [1.646, 3.365, 18.079], [2.384, 6.433, 18.086], [6.398, 9.655, 11.369], [4.816, 9.088, 13.028]]}, "structure_after_r2SCAN": {"cell_angstrom": [10.5, 10.5, 29.0], "elements": "O O Si O O O O Si O O O Si O O O Si O Si Si O O O O O O O Si O Si Si O O O Si O O Si O Si O Si O O O O Si O O Si O Si O O O O Si O O Si O O Si Si O O Si Si O Si Si O O O Hf O Hf O Hf Hf Hf Hf Hf O O O O O Hf O O O O O O O Hf O Hf O Hf O Hf O O Hf O Hf O Hf O O O Hf O O O O Hf O O O O O Hf O Hf Hf O O O Hf O Hf O O O O Hf O Hf O O O O Ac Al O O O Al Al O O Al Al Al O O O O O O O Ac", "tags": "01110110011110011111010011011001010100000110011000001100011110110000110111122212122222121112121122212221112212111122212212121121121111112222212111111111111111111111", "positions_angstrom": [[8.967, 6.445, 8.443], [8.356, 8.88, 12.587], [2.494, 2.987, 11.819], [5.055, 6.854, 9.944], [9.405, 0.626, 8.329], [8.841, 6.252, 12.654], [9.331, 4.798, 10.574], [9.169, 3.607, 6.574], [5.308, 5.463, 5.615], [5.484, 3.469, 13.442], [7.235, 0.728, 13.229], [7.867, 7.43, 12.067], [1.024, 7.888, 11.056], [7.286, 8.563, 8.206], [1.901, 3.538, 7.856], [2.118, 0.396, 13.607], [0.629, 0.077, 10.427], [2.005, 4.34, 9.259], [9.666, 10.434, 9.758], [2.894, 9.49, 10.001], [4.008, 9.13, 7.695], [3.55, 4.812, 9.43], [6.119, 5.39, 8.048], [0.86, 5.498, 9.116], [3.835, 6.761, 12.269], [1.952, 1.78, 12.762], [3.455, 10.267, 8.691], [7.733, 3.746, 12.359], [1.584, 9.362, 10.952], [6.698, 5.622, 6.496], [3.082, 10.198, 5.534], [8.642, 0.462, 10.9], [2.336, 0.606, 7.867], [7.626, 10.256, 11.94], [7.866, 4.524, 6.149], [3.678, 2.604, 10.82], [9.377, 0.523, 6.702], [7.292, 7.122, 6.14], [1.704, 3.716, 6.253], [3.676, 7.601, 5.4], [1.979, 0.696, 6.272], [2.021, 9.667, 12.536], [6.326, 7.002, 12.457], [3.804, 6.419, 7.58], [4.608, 0.813, 9.214], [6.178, 3.473, 11.968], [4.262, 0.532, 12.014], [8.884, 2.026, 6.25], [8.414, 7.812, 9.117], [9.402, 3.874, 8.159], [4.685, 5.792, 8.771], [0.396, 0.261, 6.124], [1.5, 3.649, 10.676], [2.874, 4.169, 12.851], [2.661, 4.949, 5.69], [9.754, 5.168, 9.064], [0.123, 4.007, 5.892], [10.201, 4.145, 13.071], [7.181, 0.718, 14.86], [5.604, 4.782, 11.228], [7.811, 7.273, 10.489], [7.172, 8.71, 6.572], [9.005, 4.684, 12.126], [6.14, 2.174, 11.019], [8.358, 9.813, 6.204], [4.127, 9.036, 6.079], [3.829, 6.07, 5.997], [2.122, 2.226, 5.696], [5.144, 6.306, 11.47], [4.728, 1.368, 10.754], [5.762, 9.239, 5.907], [9.568, 8.855, 9.43], [3.653, 1.008, 17.104], [10.156, 9.648, 15.903], [5.55, 9.02, 17.582], [3.517, 8.896, 21.98], [0.016, 5.015, 23.46], [1.764, 1.06, 23.083], [1.827, 7.016, 16.09], [7.012, 3.652, 21.99], [5.432, 4.631, 19.218], [1.765, 6.312, 23.088], [8.755, 5.062, 21.508], [7.017, 7.46, 23.515], [8.753, -0.188, 21.497], [0.015, 7.458, 23.511], [2.627, 5.644, 14.912], [0.015, 3.649, 21.985], [7.03, 9.132, 19.877], [-0.056, 2.953, 15.946], [8.41, 9.401, 17.522], [5.268, 7.782, 21.699], [-0.028, 7.659, 17.185], [1.764, 5.061, 21.505], [-0.04, 9.132, 19.769], [1.671, 1.814, 16.406], [7.012, 2.207, 23.513], [7.014, 8.898, 21.98], [8.761, 2.536, 21.696], [8.692, 5.592, 19.611], [8.764, 7.782, 21.696], [0.014, 8.897, 21.982], [7.009, -0.235, 23.454], [5.235, 4.961, 15.357], [8.988, 6.537, 16.239], [6.916, 6.501, 19.503], [8.76, 1.062, 23.082], [5.263, 2.536, 21.699], [1.438, 7.942, 19.066], [5.266, 5.064, 21.506], [3.373, 2.929, 15.494], [3.459, 8.289, 19.792], [9.791, 2.961, 18.001], [6.335, 2.072, 15.486], [3.516, -0.238, 23.453], [1.766, 2.533, 21.694], [0.015, 2.205, 23.506], [8.739, 10.132, 19.324], [5.262, -0.187, 21.495], [3.515, 7.457, 23.51], [7.234, 3.982, 19.855], [1.765, 7.782, 21.696], [9.0, 4.912, 17.709], [5.266, 6.311, 23.093], [8.658, 8.302, 15.329], [3.925, 9.58, 16.481], [5.263, 1.058, 23.083], [5.36, 3.4, 17.722], [8.666, 0.549, 15.409], [0.007, -0.235, 23.453], [5.441, 7.957, 19.292], [-0.214, 3.834, 19.801], [1.66, 4.715, 19.325], [0.188, 6.382, 19.684], [3.382, -0.056, 14.598], [8.778, 1.516, 18.777], [7.012, 5.015, 23.47], [8.764, 6.313, 23.092], [3.512, 2.205, 23.512], [3.515, 3.649, 21.987], [1.762, -0.19, 21.5], [2.332, 8.784, 17.329], [3.515, 5.015, 23.462], [3.522, 4.11, 19.832], [1.388, 6.354, 12.763], [6.545, 3.844, 14.854], [6.233, 9.92, 15.306], [4.866, 6.278, 18.092], [0.968, 0.566, 14.767], [4.702, 2.339, 16.55], [5.203, 6.439, 16.346], [0.46, 0.522, 17.276], [8.142, 4.504, 15.094], [7.152, 8.798, 16.429], [9.862, 4.131, 14.811], [3.716, 4.327, 14.429], [0.014, 5.736, 15.264], [1.014, 8.31, 14.849], [4.087, 7.678, 15.667], [6.882, 7.002, 16.402], [1.39, 3.128, 18.0], [2.087, 6.169, 18.027], [6.33, 9.664, 11.272], [4.757, 9.056, 12.991]]}, "run_times": ["melt and quench of 2 cells with the learned potential PET-MAD, 64 runs (164 atoms): 2,962 to 7,570 s each on 4 vCPUs (AMD EPYC).", "r²SCAN relaxation, 128 runs (164 atoms): 256 to 1,338 s each on 16 vCPUs (AMD EPYC, Intel Xeon).", "HSE06 single point, 4 runs (164 atoms): 573 to 1,251 s each on 16 vCPUs (AMD EPYC, Intel Xeon)."]}